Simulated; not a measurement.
{"formula": "MgTi4Ir5", "space_group": "P4/mmm", "property": "Bader charges", "method": {"name": "r²SCAN, with Bader's analysis of the density", "program": "our DFT code", "known_error": "In our tests on over 100 crystals, our DFT code's and VASP's mean charges of an element differed by 0.01 e in the median, and by about 0.3 e at most, in perchlorates, where our DFT code's match a calculation with all the electrons."}, "notes": ["Sites are numbered by element in the order of the structure's list, and are given only where an element's atoms differ by 0.05 e or more.", "A Bader charge is not an oxidation state: in a salt it's usually smaller, and in an alloy it also counts how the atoms share the space.", "Our own script averages the atoms' charges, and gives any maximum of the density on a bond between two like atoms of a non-metal or metalloid to those atoms.", "Electrons between the atoms, as in an electride, count as an atom's unless the density has a maximum there.", "The values leave out spin–orbit coupling."], "structure": {"cell": {"a": 2.972, "c": 16.889}, "sites": [["Mg", "1a", 0, 0, 0], ["Ti", "2g", 0, 0, 0.1952], ["Ti", "2g", 0, 0, 0.3982], ["Ir", "1d", 0.5, 0.5, 0.5], ["Ir", "2h", 0.5, 0.5, 0.1064], ["Ir", "2h", 0.5, 0.5, 0.296]], "relaxed_in": "r²SCAN", "starting_structure": "a calculated one from the Alexandria database"}, "values": {"mean_charges_e": {"Mg": 1.61, "Ti": 1.57, "Ir": -1.58}, "charges_of_unlike_sites_e": {"Ir1": -1.54, "Ir2": -1.68, "Ir3": -1.49}, "mean_basin_volumes_Å3": {"Mg": 5.1, "Ti": 8.7, "Ir": 21.8}}, "ground_state": {"method": "r²SCAN", "program": "our DFT code", "energy_above_hull_meV_per_atom": 31, "magnetic_order": "none"}, "run_times": {"this_property": ["Our DFT code, r²SCAN single point with Bader charges (10 atoms, 576 k-points): 34 s on 4 vCPUs (AMD EPYC)."]}}